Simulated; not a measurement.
{"conductor": "TiSi2 (C54)", "space_group": "Fddd (70)", "shape": "a free-standing wire along [001]", "atoms_in_the_bare_cut's_repeat": "Ti42Si85", "nominal_diameter_nm_at_r²SCAN's_lattice": 1.63, "series": ["The wires of TiSi2 (C54) along [001]"], "about": "The ballistic conductance counts the channels that are open along the current, with the atoms at rest. It's the most that this perfect periodic structure could pass, with ideal contacts, and isn't a resistivity: a real line conducts far less once it's longer than a mean free path, and roughness can scatter its surface's states most.", "method": "Plane-wave PAW DFT in VASP, in r²SCAN, PBEsol and RPBE, at 450 eV, with the datasets Si and Ti_pv, about 11 Å of vacuum and no dipole correction. The structure is r²SCAN's, and in PBEsol and RPBE it's scaled evenly to that method's own bulk volume, without being relaxed again. The self-consistent run, which gives the work function, has a Gaussian smearing of 0.06 eV, and k-points that span 60 Å or more. In its fixed potential we took the bands and their slopes at 8 k-points in r²SCAN. Our own script then continued each level linearly across its cell of that mesh, found the chemical potential at 300 K, and averaged the number of open channels over the electrons' energies. The bulk's values are calculated likewise, along the same direction. The nominal diameter and cross-section are those of a cylinder that holds the conductor's atoms at the bulk's mean volume for an atom. The excess energy is at 0 K, over as much of the bulk crystal as its atoms make, with the rest as diamond Si. That is a lower bound, as the conductor may form a richer compound before it can stand beside that element. 1 fΩ m² is 10⁻¹⁵ Ω m², and one quantum is 77.5 µS.", "structure_found_by": "Of the round cuts of about this diameter through the crystal, we took the one that breaks the fewest bonds for its girth and keeps near the formula, by a count of bonds and not by DFT. It keeps r²SCAN's bulk lattice along its axis, in the shortest repeat. PBEsol relaxed all its atoms, both as cut and from a shaken start with no symmetry. The shaken one ended no lower, to within 28 meV, so r²SCAN then relaxed the other. Longer repeats and other packings weren't searched, so it needn't be the lowest form, and a real wire might reconstruct or break up. r²SCAN's relaxation has 0.1 eV of smearing, and k-points that span 40 Å or more. With those it also tried a start with parallel moments and one with mixed signs. The cell is 0.012 eV lower with moments, so it was relaxed again with them, and the other methods start from those. Each method's final run also started from larger moments, whose state is taken, with no further relaxation, if it's over 3 meV lower. Another magnetic order may be lower still.", "tests": "Our sums gave free electrons' exact conductance within 1% in one, two and three dimensions, but they can miscount at a node or a small gap, usually upwards, unless the mesh there is very fine. Several metals' bulk conductances are within about 1% of those that a second code, our DFT code, gave by another method, and CoSi's and CuAl2's within 3%. A finer mesh moved most tested bulks' by at most about 1%. In six wires, of Cu, Ru, Mo, NiAl, CoSi and NbAs, a cutoff of 600 eV, 5 Å more vacuum or denser k-points in the self-consistent run moved r²SCAN's conductance by at most 1.3%, its excess energy by 0.2% and its work function by 0.09 eV (2%). Two other settings matter more. ", "lab_check": "The conductance hasn't been checked against measurements. The work functions missed our check, on 24 clean faces of ten elements, in films of 1.5 nm or more, against Derry, Kern and Worth's recommended values (as arXiv:1902.07811 quotes them). On average r²SCAN's were 0.28 eV (5.9%) off, PBEsol's 0.20 eV (4.2%) and RPBE's 0.41 eV (8.7%), mostly too low, where our mark was 5%. Their changes between faces were 38 to 43% off, against a mark of 35%, though about 89% had the right sign.", "doubts": ["Some of these results are doubtful; see the notes after them."], "results": {"r²SCAN": {"ballistic_conductance_along": {"[001]": {"in_quanta_of_2e2_over_h": 3.81, "per_area_of_the_cross_section_per_fOhm_m2": 0.142, "the_bulk's_per_fOhm_m2": 0.535, "over_the_bulk's": 0.265, "percent_in_the_up_spin": 50, "conductivity_over_the_bulk's_if_all_states_had_one_lifetime": 0.0782}}, "density_of_states_at_the_chemical_potential_per_eV_and_atom_of_the_conductor": 0.394, "the_bulk's_density_of_states": 0.356, "work_function_eV": 4.09, "excess_energy_eV_per_atom": 0.423, "excess_energy_per_nominal_surface_J_m2": 1.97, "moments_in_the_atoms'_spheres_muB": {"least": -0.44, "most": 0.44, "sum": 0.0}}, "PBEsol": {"lengths_scaled_by": 0.9958, "ballistic_conductance_along": {"[001]": {"in_quanta_of_2e2_over_h": 4.76, "per_area_of_the_cross_section_per_fOhm_m2": 0.179, "the_bulk's_per_fOhm_m2": 0.539, "over_the_bulk's": 0.332, "conductivity_over_the_bulk's_if_all_states_had_one_lifetime": 0.0925}}, "density_of_states_at_the_chemical_potential_per_eV_and_atom_of_the_conductor": 0.444, "the_bulk's_density_of_states": 0.38, "work_function_eV": 4.11, "excess_energy_eV_per_atom": 0.464, "excess_energy_per_nominal_surface_J_m2": 2.18, "moments_in_the_atoms'_spheres_muB": "none"}, "RPBE": {"lengths_scaled_by": 1.0101, "ballistic_conductance_along": {"[001]": {"in_quanta_of_2e2_over_h": 4.93, "per_area_of_the_cross_section_per_fOhm_m2": 0.18, "the_bulk's_per_fOhm_m2": 0.528, "over_the_bulk's": 0.34, "conductivity_over_the_bulk's_if_all_states_had_one_lifetime": 0.102}}, "density_of_states_at_the_chemical_potential_per_eV_and_atom_of_the_conductor": 0.458, "the_bulk's_density_of_states": 0.397, "work_function_eV": 3.96, "excess_energy_eV_per_atom": 0.375, "excess_energy_per_nominal_surface_J_m2": 1.71, "moments_in_the_atoms'_spheres_muB": "none"}}, "agreement_on_the_conductance_per_area": {"[001]": {"range_across_methods_as_percent_of_their_mean": 23, "it_is": "below the bulk's in every method"}}, "inside_the_wire": {"about": "In r²SCAN. The shares of the conductance along [001] weigh each state by its projections on the atoms' spheres, which favour d orbitals.", "a_bond_joins_atoms_of_the_ideal_cut_within_A": 3.06, "percent_of_the_bulk's_bonds_lost": 16, "mean_change_in_a_bond's_length_percent": -0.3, "widest_distance_across_between_nuclei_A": 15.7, "percent_of_atoms_that_lost_a_bond": 52, "percent_of_the_conductance_on_those": 61}, "structure_in_r²SCAN": {"repeat_A": [[8.5245, 0.0, 0.0]], "currents'_directions": {"[001]": [1.0, 0.0, 0.0]}, "atoms_A": [["Si", 6.393, 6.941, 11.928], ["Si", 0.001, 6.877, 10.6], ["Si", 4.261, 8.062, 12.642], ["Ti", 2.131, 8.083, 11.265], ["Ti", 0.003, 6.912, 13.323], ["Ti", 4.259, 5.715, 11.261], ["Si", 2.131, 5.692, 12.653], ["Si", 4.24, 5.746, 13.991], ["Si", 0.022, 4.558, 11.941], ["Si", 2.12, 5.741, 9.899], ["Si", 2.142, 8.107, 13.977], ["Si", 0.002, 9.3, 11.939], ["Si", 4.259, 8.102, 9.874], ["Si", 6.393, 9.23, 10.6], ["Ti", 6.394, 4.57, 13.304], ["Ti", 6.389, 6.894, 9.237], ["Ti", 6.397, 9.253, 13.305], ["Si", 6.367, 6.893, 14.681], ["Si", 6.42, 4.529, 10.604], ["Si", 2.14, 8.029, 8.554], ["Si", 2.122, 10.41, 12.657], ["Ti", 4.263, 10.493, 11.275], ["Ti", -0.002, 9.269, 9.168], ["Ti", 2.151, 3.309, 11.294], ["Ti", 2.111, 5.689, 15.396], ["Si", 4.234, 5.675, 8.532], ["Si", 0.028, 9.26, 14.713], ["Ti", 0.014, 4.525, 9.154], ["Ti", 4.248, 8.151, 15.403], ["Si", -0.018, 4.487, 14.737], ["Si", 4.281, 3.284, 12.663], ["Si", 2.132, 3.388, 13.99], ["Si", -0.028, 6.93, 16.036], ["Si", 4.291, 3.37, 9.899], ["Si", 2.131, 10.51, 9.856], ["Si", -0.001, 6.994, 7.788], ["Si", 4.263, 10.561, 13.935], ["Si", 6.347, 4.623, 16.047], ["Si", 6.441, 2.215, 11.895], ["Si", 6.316, 4.556, 7.865], ["Si", 6.47, 9.284, 16.017], ["Si", 6.351, 9.331, 7.802], ["Si", 6.435, 11.709, 11.9], ["Si", 4.242, 10.413, 8.544], ["Si", 0.02, 11.601, 10.592], ["Ti", 4.24, 3.361, 15.363], ["Ti", 0.025, 2.184, 13.327], ["Ti", 4.218, 8.06, 7.088], ["Ti", 0.044, 11.697, 13.359], ["Ti", 2.076, 5.675, 7.18], ["Ti", 2.185, 10.437, 15.382], ["Si", 2.174, 3.262, 8.598], ["Si", 2.089, 8.007, 16.775], ["Si", 0.049, 2.089, 10.612], ["Si", 4.213, 5.673, 16.793], ["Ti", 6.393, 11.581, 9.236], ["Si", 6.416, 6.761, 6.692], ["Si", 6.37, 11.396, 14.683], ["Ti", 6.449, 2.214, 9.246], ["Ti", 6.338, 6.92, 17.364], ["Si", 6.397, 2.315, 14.611], ["Si", 0.0, 9.191, 6.371], ["Si", 4.261, 12.882, 12.731], ["Ti", 2.105, 10.41, 7.204], ["Ti", 2.157, 12.764, 11.258], ["Ti", 4.336, 0.99, 11.253], ["Ti", -0.072, 4.57, 17.429], ["Si", -0.077, 4.561, 6.398], ["Si", 4.337, 10.562, 16.74], ["Ti", 4.26, 3.286, 7.174], ["Ti", 0.003, 9.257, 17.46], ["Si", 2.107, 3.261, 16.797], ["Si", 2.156, 0.886, 12.704], ["Si", 4.252, 0.909, 13.987], ["Si", 0.012, 2.154, 16.14], ["Si", 2.059, 5.841, 18.107], ["Si", 2.203, 1.031, 9.817], ["Si", 4.206, 8.053, 18.203], ["Si", 0.058, 2.049, 7.846], ["Si", -0.011, 11.715, 7.87], ["Si", 4.273, 12.834, 9.795], ["Si", 2.038, 7.959, 5.718], ["Si", 2.223, 12.838, 14.123], ["Si", 3.786, 5.086, 5.388], ["Si", 0.473, 11.701, 16.78], ["Si", 2.131, 12.898, 8.47], ["Ti", 2.133, 0.997, 15.374], ["Ti", -0.209, 6.851, 5.072], ["Ti", 4.47, 12.848, 15.407], ["Si", -0.21, 6.973, 18.939], ["Si", 4.473, 0.869, 8.424], ["Si", 4.195, 3.494, 18.095], ["Si", 0.069, -0.123, 11.855], ["Si", 4.277, 10.532, 5.941], ["Si", -0.016, 13.92, 11.779], ["Si", 2.209, 10.343, 18.181], ["Si", 2.053, 3.198, 5.874], ["Si", 6.428, 11.571, 6.499], ["Si", 6.358, 13.953, 10.601], ["Ti", 6.31, 2.271, 17.373], ["Ti", 6.479, -0.105, 13.275], ["Ti", 6.288, 9.229, 5.165], ["Ti", 6.499, 13.945, 13.3], ["Ti", 6.541, 11.569, 17.337], ["Ti", 6.243, 4.542, 5.227], ["Si", 6.337, 4.597, 18.82], ["Si", 6.451, -0.205, 10.537], ["Si", 6.211, 9.376, 18.683], ["Si", 6.579, 2.287, 6.46], ["Ti", -0.039, 13.959, 9.219], ["Ti", 4.3, 12.773, 7.175], ["Si", 3.908, 8.656, 4.442], ["Si", 0.353, 14.291, 14.15], ["Si", 2.716, 12.465, 17.166], ["Si", 1.543, 5.13, 4.534], ["Ti", 4.239, 5.779, 19.466], ["Ti", 0.025, -0.178, 9.189], ["Si", 4.039, 1.26, 17.015], ["Si", 0.225, -0.293, 14.332], ["Ti", 2.007, 8.039, 19.4], ["Ti", 2.257, 0.998, 7.268], ["Si", 6.388, 0.288, 15.784], ["Si", 6.126, 7.328, 19.992], ["Si", 6.659, 0.135, 7.587], ["Si", 6.393, 13.881, 7.898], ["Si", 5.682, 6.872, 4.452], ["Si", 7.104, 13.396, 15.699]], "their_moments_muB": [0.0, 0.0, 0.0, 0.0, 0.0, 0.0, 0.0, 0.0, 0.0, 0.0, 0.0, 0.0, 0.0, 0.0, 0.0, -0.01, 0.01, 0.0, 0.0, 0.0, 0.0, 0.0, 0.0, 0.0, 0.0, 0.0, 0.0, 0.03, -0.03, 0.0, 0.0, 0.0, 0.0, 0.0, 0.0, 0.0, 0.0, 0.0, 0.0, 0.0, 0.0, 0.0, 0.0, 0.0, 0.0, 0.02, -0.02, 0.01, -0.01, -0.02, 0.02, -0.01, 0.01, 0.0, 0.0, 0.0, 0.0, 0.0, -0.05, 0.05, 0.0, 0.0, 0.0, 0.0, 0.0, 0.08, -0.08, 0.0, 0.0, -0.03, 0.03, 0.0, 0.0, 0.0, 0.0, 0.01, -0.01, 0.01, -0.01, 0.0, 0.0, 0.0, 0.0, 0.0, 0.0, 0.0, 0.0, -0.02, 0.02, 0.01, -0.01, 0.0, 0.0, 0.0, 0.0, 0.0, 0.0, 0.0, 0.0, 0.01, -0.01, -0.01, 0.01, 0.0, 0.0, 0.0, 0.0, 0.0, 0.0, 0.02, -0.02, 0.0, 0.0, 0.0, 0.0, -0.15, 0.15, 0.0, 0.0, -0.44, 0.44, 0.0, 0.01, -0.01, 0.0, 0.0, 0.0]}, "notes_on_the_results": {"doubts": ["An atom moved by 1.1 Å from the ideal cut, so this has partly rebuilt itself, and may no longer have the named faces or the crystal's packing.", "It has moments in r²SCAN, unlike the bulk in these runs. r²SCAN tends to overestimate a metal's moments, so they may be too large or spurious.", "The methods differ by over half on the largest moment, which is part of their spread.", "Its moments gain only 12 meV, on few k-points, and weren't checked on denser ones, which removed some such gains in other wires."]}, "run_times": ["r²SCAN relaxation of a bulk crystal, in VASP, 4 runs (2 to 6 atoms): 14 to 345 s each on 16 vCPUs (AMD EPYC, Intel Xeon).", "r²SCAN bands of a bulk crystal, in VASP (6 atoms): 865 s on 32 vCPUs (AMD EPYC).", "PBEsol relaxation of a bulk crystal, in VASP, 4 runs (2 to 6 atoms): 5 to 232 s each on 16 vCPUs (AMD EPYC, Intel Xeon).", "PBEsol bands of a bulk crystal, in VASP (6 atoms): 338 s on 32 vCPUs (Intel Xeon).", "RPBE relaxation of a bulk crystal, in VASP, 4 runs (2 to 6 atoms): 10 to 154 s each on 16 vCPUs (AMD EPYC, Intel Xeon).", "RPBE bands of a bulk crystal, in VASP (6 atoms): 447 s on 32 vCPUs (AMD EPYC).", "PBEsol relaxation of a wire, in VASP, which ended unfinished, 4 runs (127 atoms): 11,380 to 38,898 s each on 32 vCPUs (AMD EPYC, Intel Xeon).", "PBEsol relaxation of a wire, in VASP, 2 runs (127 atoms): 4,586 to 15,046 s each on 32 vCPUs (AMD EPYC, Intel Xeon).", "relaxation in VASP, with no result as it passed its time limit: 43,204 s on 32 vCPUs (AMD EPYC).", "r²SCAN relaxation of a wire, in VASP, which ended unfinished, 2 runs (127 atoms): 16,859 to 20,785 s each on 32 vCPUs (Intel Xeon).", "r²SCAN relaxation of a wire, in VASP, 2 runs (127 atoms): 5,860 to 26,664 s each on 32 vCPUs (Intel Xeon).", "r²SCAN single point of a wire, in VASP, 3 runs (127 atoms): 7,631 to 23,786 s each on 32 vCPUs (AMD EPYC, Intel Xeon).", "r²SCAN bands of a wire, in VASP (127 atoms): 36,314 s on 32 vCPUs (Intel Xeon).", "r²SCAN single point of a bulk crystal, in VASP, 2 runs (2 to 6 atoms): 27 to 246 s each on 16 vCPUs (AMD EPYC).", "PBEsol bands of a wire, in VASP (127 atoms): 33,863 s on 32 vCPUs (AMD EPYC).", "PBEsol single point of a wire, in VASP (127 atoms): 6,446 s on 32 vCPUs (AMD EPYC).", "PBEsol single point of a bulk crystal, in VASP, 2 runs (2 to 6 atoms): 9 to 88 s each on 16 vCPUs (Intel Xeon).", "RPBE bands of a wire, in VASP (127 atoms): 17,779 s on 32 vCPUs (AMD EPYC).", "RPBE single point of a wire, in VASP (127 atoms): 12,668 s on 32 vCPUs (AMD EPYC).", "RPBE single point of a bulk crystal, in VASP, 2 runs (2 to 6 atoms): 9 to 115 s each on 16 vCPUs (AMD EPYC)."]}